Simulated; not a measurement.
{"formula": "HgThF6", "space_group": "Fm-3m", "property": "band gap", "method": {"name": "HSE06, without phonons or spin–orbit coupling, but for the values that name the coupling", "program": "dft"}, "notes": ["HSE06's band edges were sought on its k-mesh, at points where the ground state's bands lie at or near their edges, and where its own levels pointed to a narrower gap. So a place that symmetry doesn't fix is usually taken from those bands, and is only rough.", "The change that spin–orbit coupling makes to the gap is from HSE06 made self-consistent with it.", "Coordinates of k are in the reciprocal axes of the conventional cell."], "structure": {"cell": {"a": 9.059}, "sites": [["Hg", "4a", 0, 0, 0], ["Th", "4b", 0.5, 0.5, 0.5], ["F", "24e", 0.2535, 0, 0]], "relaxed_in": "r²SCAN", "starting_structure": "a calculated one from the Alexandria database"}, "values": {"band_gap_eV": 5.69, "gap_type": "indirect", "valence_top_at": "L", "conduction_bottom_at": "Γ", "least_direct_gap_eV": 6.21, "least_direct_gap_at": "near k = (0.44, 0.44, 0)", "band_gap_with_spin_orbit_eV": 5.39, "least_direct_gap_with_spin_orbit_eV": 6.03}, "ground_state": {"method": "r²SCAN", "program": "dft", "energy_above_hull_meV_per_atom": 131, "band_gap_eV": 4.37, "band_gap_with_spin_orbit_eV": 4.08, "magnetic_order": "none"}, "notes_on_the_results": {"on_the_method": {"known_error": "In our tests on ten ionic halides to which it gave 4 to 6 eV, HSE06 was 1.1 to 2.6 eV narrower than the measured band gap."}}, "run_times": {"this_property": ["HSE06 single point with band energies, 2 runs (8 atoms, 3×3×3 k-mesh): 8 s (bands at 2 k-points) and 9 s (bands at 5 k-points) on 16 vCPUs (Intel Xeon).", "HSE06+SOC single point with band energies (8 atoms, 3×3×3 k-mesh, bands at 2 k-points): 50 s on 16 vCPUs (Intel Xeon).", "Together these used 18 vCPU-minutes."]}}